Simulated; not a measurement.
{"formula": "Ni4Ge3Si", "space_group": "P2_1/m", "property": "pair of antisites", "of": {"defect": "Ge and Si on each other's sites", "charge": 0}, "method": {"name": "r²SCAN supercell, relaxed in a fixed cell", "program": "dft", "known_error": "It wasn't checked against measurement; in seven tests a larger cell changed it by up to 0.34 eV, and may change it by more where the two atoms aren't neighbours or leave their sites."}, "notes": ["Two nearby atoms of unlike elements, from among Ge, Ni and Si, were exchanged in a supercell of 96 atoms that repeats every 10.6 Å, and all atoms were relaxed in the fixed cell.", "An element's sites are numbered in the order in which the structure lists them."], "structure": {"cell": {"a": 5.28, "b": 3.406, "c": 11.514, "beta": 90.03}, "sites": [["Ni", "2e", 0.001, 0.25, 0.0984], ["Ni", "2e", 0.482, 0.25, 0.1567], ["Ni", "2e", 0.502, 0.25, 0.6577], ["Ni", "2e", 0.9933, 0.25, 0.5986], ["Ge", "2e", 0.3103, 0.25, 0.4579], ["Ge", "2e", 0.3122, 0.25, 0.9554], ["Ge", "2e", 0.8114, 0.25, 0.2903], ["Si", "2e", 0.8144, 0.25, 0.7921]], "relaxed_in": "r²SCAN", "starting_structure": "an ordered model of a disordered alloy, made by putting other elements into a structure from the Materials Project or the Crystallography Open Database and relaxing it with the learned potential PET-OMat"}, "values": {"energy_to_exchange_two_nearby_atoms_eV": -0.03}, "ground_state": {"method": "r²SCAN", "program": "dft", "energy_above_hull_meV_per_atom": 21, "magnetic_order": "none"}, "notes_on_the_results": {"notes": ["The cheapest pair that stays exchanged is Ge3–Si (2.78 Å), whose exchange takes −0.03 eV. Since that is below zero, the crystal is lower with some atoms exchanged than in this order.", "The mean distance to the atoms that were nearest to each site goes from 2.40 to 2.35 Å with Si on Ge3's site (6 Ni) and from 2.35 to 2.40 Å with Ge on Si's site (6 Ni).", "A learned potential (PET-OMat) gave DFT its first guesses, and found no other low minimum by pushing the atoms around this pair, leaving aside any in which it goes back. Also relaxed: Ge1–Si (3.41 Å), 0.04 eV higher; Ge2–Si (3.43 Å), 0.06 eV higher; Ge2–Si (3.25 Å), 0.07 eV higher; Ge2–Si (3.23 Å), 0.08 eV higher; Ge3–Ni4 (3.68 Å), 4.04 eV higher. Ge3–Ni4 (2.37 Å) doesn't count, since on relaxing one of the two atoms goes back to its own site. Further pairs were relaxed only with that potential, which puts Ge2–Ni1 (2.33 Å), Ni3–Si (2.26 Å), Ge3–Ni2 (2.32 Å) and 16 more higher, though it can misrank them."]}, "run_times": {"this_property": ["The learned potential PET-OMat, relaxations of a supercell with an antisite pair, 2 runs (96 atoms): 36 s (1 defect position) and 75 s (25 defect positions) on 16 vCPUs (Intel Xeon).", "r²SCAN relaxation in a fixed cell, 9 runs (96 atoms, 3×3×3 k-mesh): from 3.0 min (3 steps) to 16 min (14 steps) on 16 vCPUs (AMD EPYC), summing to 49 min.", "r²SCAN single point, 21 runs: from 29 s (16 atoms, 720 k-points) to 15 min (96 atoms, 120 k-points) on 16 vCPUs (AMD EPYC), summing to 2.6 h.", "r²SCAN single point (16 atoms, 162 k-points): 22 s on 4 vCPUs (AMD EPYC).", "Together these used 56 vCPU-hours.", "Its runs, timed or not, include those on the perfect crystal."]}}